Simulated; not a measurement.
{"material": "R-3c Ti₂O₃(0001) on I4/mmm WSi₂(110)", "family": "joints between two conductors", "design": {"substrate": "WSi2", "film": "Ti2O3", "fit": 1}, "method": "One abrupt interface between two stoichiometric slabs in vacuum, at 0 K, with the film strained to the substrate. Indices are on the axes of each space group's standard setting. Each crystal was relaxed beforehand in r²SCAN+rVV10 in VASP. The learned potential PET-MAD ranked its faces and endings, and with D3 chose the arrangement, and but for magnetic metals and some other magnets set the film's thinning and inner displacements and each slab's far face, which DFT holds as they are. r²SCAN+rVV10 in our DFT code (PAW, 480 eV, dipole correction) relaxed up to 6 Å on each side of the interface, and the same atoms of each slab alone, for up to three pairs of endings. The values are those of the pair with the highest work of separation less the cost of its two cuts, which is the potential's less what the bare slabs gain in DFT.", "check_against_measurements": {"summary": "The works were compared with published values for 30 pairs. The 6 pairs of solid elements, whose values rest on estimated surface energies, were 0.27 J/m² off (root mean square), but the 24 of a metal on a carbide, nitride or boride, mostly measured as liquid drops and then raised by 28% (the median by which the solid metals' calculated surface energies exceed their liquids' measured surface tensions), were 1.3 J/m² too high on average, and their differences hardly beat predicting none (1.15 against 1.26 J/m²). The work functions of 41 faces, nearly all of elements, were 0.31 eV off, and 0.11 eV too low on average. Works between other compounds, and the distance, are unchecked. About a fifth of the library was added after this comparison: most of its magnets, ordered alloys and semimetals, every crystal of over 24 atoms, and those with Pr, Nd or a noble gas.", "properties": {"work of separation": {"bar": "missed, with an error in a change of 1.18 J/m², against a bar of 0.45 and 1.44 for predicting no change", "least_change_taken_as_resolved": "1.45 J/m²"}, "contact potential": {"bar": "missed, with an error in a change of 0.41 eV, against a bar of 0.30 and 0.82 for predicting no change", "least_change_taken_as_resolved": "0.45 eV"}}}, "warnings": ["Nothing tests how far the two crystals would react in time, or whether this interface could be grown. Other faces, endings or oxygen contents can give very different values."], "caution": "Some of these results are doubtful; see the notes after them.", "substrate": {"formula": "WSi2", "space_group": "I4/mmm", "lattice_lengths_A": [3.204, 3.204, 7.795], "face": "(110)", "cells_in_the_ending": 1, "outer_planes_before_relaxing": "WSi₂, WSi₂ at 2.3 Å", "on_the_relaxed_bare_face": "each element's outermost atom lies at a depth of 0.0 Å for Si and 0.1 Å for W", "bare_work_function_eV": 4.33}, "film": {"formula": "Ti2O3", "space_group": "R-3c", "lattice_lengths_A": [5.09, 5.09, 13.769], "face": "(0001)", "cells_in_the_ending": 1, "outer_planes_before_relaxing": "Ti, O₃ at 1.0 Å, Ti at 2.0 Å, Ti at 2.3 Å", "on_the_relaxed_bare_face": "each element's outermost atom lies at a depth of 0.0 Å for Ti and 0.4 Å for O", "note": "The lattice lengths are the unstrained crystal's, and the bare levels the strained film's.", "bare_work_function_eV": 3.62}, "fit": "3 cells of Ti₂O₃(0001) on 4 of WSi₂(110), with [1-100] along [1-11], in 70.6 Å² and 162 atoms; the film is strained by +2.8% and +2.1% in the plane and −2.9% along its normal", "values": {"work_of_separation_J_per_m2": 2.02, "shortest_distance_across_A": 2.53, "contact_potential_eV": -0.71}, "standard_errors": {}, "definitions": {"work_of_separation_J_per_m2": "The energy to part the interface into two relaxed slabs, with the film still strained.", "shortest_distance_across_A": "The shortest distance between an atom of the substrate and one of the film.", "contact_potential_eV": "The film's work function less the substrate's, on the bare faces that join."}, "search": ["the learned potential PET-MAD, with D3's dispersion, relaxed 32 placings, and has a work of separation of 2.05 J/m² for this one", "WSi₂ ends, before relaxing and in one cell of its face, in WSi₂, WSi₂ at 2.3 Å", "Ti₂O₃ ends, before relaxing and in one cell of its face, in Ti, O₃ at 1.0 Å, Ti at 2.0 Å, Ti at 2.3 Å"], "other_endings": [], "bonding": "shortest distance across 2.53 Å (Ti–Si, the film's atom first); contacts within 1.17 times their covalent radii and 0.7 Å of both atoms' shortest: Ti–Si 7.1 per nm² at 2.53–3.07 Å, Ti–W 4.2 per nm² at 2.63–3.16 Å", "structure": {"cell_A": [[9.016, 0.0, 0.0], [-4.463, 7.834, 0.0], [0.0, 0.0, 40.32]], "symbols": "W Si Si W Si Si W Si Si W Si Si W Si Si W Si Si W Si Si W Si Si W Si Si W Si Si W Si Si W Si Si W Si Si W Si Si W Si Si W Si Si W Si Si W Si Si W Si Si W Si Si W Si Si W Si Si W Si Si W Si Si Ti O O O Ti Ti O O O Ti Ti O O O Ti Ti O O O Ti Ti O O O Ti Ti O O O Ti Ti O O O Ti Ti O O O Ti Ti O O O Ti Ti O O O Ti Ti O O O Ti Ti O O O Ti Ti O O O Ti Ti O O O Ti Ti O O O Ti Ti O O O Ti Ti O O O Ti Ti O O O Ti", "substrate_atoms": 72, "positions_from_the_learned_potential_A": [[1.14, 1.96, 7.41], [-1.13, 3.28, 7.25], [3.41, 0.64, 7.25], [4.51, 0.0, 9.61], [2.26, 1.31, 9.54], [0.02, 2.61, 9.53], [1.14, 1.96, 11.81], [-1.12, 3.27, 11.81], [3.39, 0.65, 11.81], [0.04, 7.83, 14.06], [2.26, 1.31, 14.06], [0.02, 2.61, 14.06], [1.14, 1.95, 16.28], [-1.1, 3.25, 16.33], [3.39, 0.64, 16.36], [0.04, 0.0, 18.46], [2.27, 1.41, 18.59], [0.05, 2.61, 18.64], [-1.09, 5.88, 7.41], [-3.37, 7.2, 7.25], [1.18, 4.56, 7.25], [2.28, 3.92, 9.61], [0.03, 5.22, 9.54], [-2.21, 6.53, 9.53], [-1.09, 5.88, 11.81], [-3.35, 7.19, 11.81], [1.16, 4.57, 11.81], [2.27, 3.92, 14.06], [0.02, 5.22, 14.06], [-2.21, 6.52, 14.06], [-1.09, 5.87, 16.29], [-3.33, 7.18, 16.32], [1.14, 4.58, 16.32], [6.77, 3.87, 18.46], [-0.04, 5.19, 18.6], [-2.21, 6.43, 18.56], [5.65, 1.96, 7.41], [3.37, 3.28, 7.25], [7.92, 0.64, 7.25], [0.0, 0.0, 9.61], [6.77, 1.31, 9.54], [4.52, 2.61, 9.53], [5.65, 1.96, 11.81], [3.39, 3.27, 11.81], [7.9, 0.65, 11.81], [4.55, 7.83, 14.06], [6.76, 1.31, 14.06], [4.53, 2.6, 14.06], [5.65, 1.95, 16.29], [3.4, 3.26, 16.29], [7.9, 0.65, 16.3], [4.51, 0.02, 18.52], [6.79, 1.28, 18.57], [4.5, 2.63, 18.59], [3.42, 5.88, 7.41], [1.14, 7.2, 7.25], [5.69, 4.56, 7.25], [-2.23, 3.92, 9.61], [4.54, 5.22, 9.54], [2.29, 6.53, 9.53], [3.42, 5.88, 11.81], [1.16, 7.19, 11.81], [5.67, 4.57, 11.81], [6.79, 3.91, 14.06], [4.53, 5.22, 14.05], [2.29, 6.53, 14.06], [3.41, 5.88, 16.27], [1.16, 7.18, 16.35], [5.66, 4.56, 16.32], [2.26, 3.96, 18.43], [4.51, 5.23, 18.61], [2.37, 6.57, 18.57], [4.73, 5.16, 33.07], [-1.35, 3.39, 32.66], [4.77, 3.38, 32.66], [6.21, 0.88, 32.66], [3.25, 7.77, 31.67], [6.21, 2.55, 31.51], [6.31, 4.28, 30.45], [4.71, 6.97, 30.45], [3.17, 4.22, 30.45], [4.73, 5.15, 29.5], [3.25, 7.77, 29.18], [-2.87, 5.97, 28.22], [3.32, 5.97, 28.22], [4.72, 3.52, 28.22], [6.22, 2.54, 27.27], [4.73, 5.16, 26.94], [4.8, 1.73, 25.99], [7.63, 1.72, 25.99], [6.23, 4.18, 25.99], [3.23, 7.77, 25.03], [6.22, 2.53, 24.7], [4.63, 3.4, 23.79], [-2.72, 5.94, 23.79], [3.28, 6.13, 23.79], [4.73, 5.17, 22.72], [3.23, 7.77, 22.47], [3.25, 4.35, 21.71], [6.15, 4.28, 21.65], [4.8, 6.83, 21.67], [6.18, 2.55, 20.86], [0.24, 7.77, 33.07], [3.17, 6.0, 32.66], [0.28, 6.0, 32.66], [1.71, 3.49, 32.66], [3.22, 2.55, 31.67], [1.72, 5.16, 31.51], [1.82, 6.89, 30.45], [4.68, 1.74, 30.45], [-1.32, 6.83, 30.45], [0.23, 7.76, 29.5], [3.21, 2.54, 29.18], [6.11, 0.75, 28.22], [3.29, 0.75, 28.22], [0.23, 6.13, 28.22], [1.72, 5.15, 27.27], [0.24, 7.77, 26.94], [0.31, 4.34, 25.99], [3.14, 4.33, 25.99], [1.73, 6.79, 25.99], [3.21, 2.54, 25.04], [1.73, 5.15, 24.7], [0.12, 6.02, 23.76], [6.26, 0.71, 23.76], [3.26, 0.87, 23.79], [0.22, 7.74, 22.65], [3.2, 2.52, 22.54], [-1.26, 6.95, 21.61], [1.7, 6.88, 21.59], [4.7, 1.6, 21.61], [1.75, 5.08, 20.83], [0.21, 2.55, 33.07], [3.14, 0.78, 32.66], [0.25, 0.77, 32.66], [-2.78, 6.1, 32.66], [-1.28, 5.16, 31.67], [-2.77, 7.77, 31.51], [1.79, 1.67, 30.45], [0.19, 4.36, 30.45], [7.67, 1.61, 30.45], [0.2, 2.54, 29.5], [-1.28, 5.15, 29.18], [1.62, 3.36, 28.22], [-1.21, 3.36, 28.22], [0.2, 0.91, 28.22], [-2.77, 7.76, 27.27], [0.21, 2.54, 26.94], [4.83, 6.95, 25.99], [-1.36, 6.94, 25.99], [1.7, 1.57, 25.99], [-1.28, 5.15, 25.04], [-2.77, 7.77, 24.7], [0.07, 0.8, 23.78], [1.74, 3.31, 23.8], [-1.24, 3.51, 23.78], [0.2, 2.54, 22.71], [-1.28, 5.17, 22.48], [7.71, 1.75, 21.63], [1.64, 1.64, 21.66], [0.26, 4.23, 21.63], [-2.81, 7.8, 20.79]], "relaxed_positions_A": [[1.14, 1.96, 7.41], [-1.13, 3.28, 7.25], [3.41, 0.64, 7.25], [4.51, 0.0, 9.61], [2.26, 1.31, 9.54], [0.02, 2.61, 9.53], [1.14, 1.96, 11.81], [-1.12, 3.27, 11.81], [3.39, 0.65, 11.81], [0.04, 7.84, 14.08], [2.26, 1.31, 14.09], [0.02, 2.61, 14.08], [1.14, 1.95, 16.33], [-1.11, 3.26, 16.37], [3.38, 0.65, 16.41], [0.01, -0.02, 18.52], [2.23, 1.46, 18.81], [0.06, 2.64, 18.66], [-1.09, 5.88, 7.41], [-3.37, 7.2, 7.25], [1.18, 4.56, 7.25], [2.28, 3.92, 9.61], [0.03, 5.22, 9.54], [-2.21, 6.53, 9.53], [-1.09, 5.88, 11.81], [-3.35, 7.19, 11.81], [1.16, 4.57, 11.81], [2.28, 3.91, 14.06], [0.02, 5.22, 14.07], [-2.21, 6.52, 14.08], [-1.1, 5.87, 16.3], [-3.34, 7.18, 16.37], [1.14, 4.57, 16.34], [6.77, 3.87, 18.54], [-0.01, 5.21, 18.63], [-2.22, 6.41, 18.61], [5.65, 1.96, 7.41], [3.37, 3.28, 7.25], [7.92, 0.64, 7.25], [0.0, 0.0, 9.61], [6.77, 1.31, 9.54], [4.52, 2.61, 9.53], [5.65, 1.96, 11.81], [3.39, 3.27, 11.81], [7.9, 0.65, 11.81], [4.55, 7.83, 14.07], [6.76, 1.31, 14.08], [4.53, 2.6, 14.07], [5.65, 1.96, 16.34], [3.4, 3.26, 16.35], [7.91, 0.65, 16.35], [4.49, -0.0, 18.55], [6.75, 1.23, 18.58], [4.53, 2.61, 18.67], [3.42, 5.88, 7.41], [1.14, 7.2, 7.25], [5.69, 4.56, 7.25], [-2.23, 3.92, 9.61], [4.54, 5.22, 9.54], [2.29, 6.53, 9.53], [3.42, 5.88, 11.81], [1.16, 7.19, 11.81], [5.67, 4.57, 11.81], [6.78, 3.91, 14.07], [4.53, 5.22, 14.07], [2.29, 6.52, 14.08], [3.41, 5.88, 16.3], [1.14, 7.18, 16.36], [5.66, 4.56, 16.35], [2.28, 3.99, 18.48], [4.51, 5.24, 18.61], [2.33, 6.55, 18.56], [5.2, 4.99, 33.11], [-0.88, 3.22, 32.7], [5.24, 3.22, 32.7], [6.67, 0.71, 32.69], [3.72, 7.6, 31.71], [6.68, 2.38, 31.55], [6.78, 4.11, 30.49], [5.18, 6.8, 30.49], [3.64, 4.05, 30.49], [5.2, 4.99, 29.54], [3.71, 7.6, 29.22], [-2.4, 5.81, 28.26], [3.78, 5.81, 28.26], [5.19, 3.35, 28.26], [6.69, 2.37, 27.31], [5.2, 4.99, 26.98], [5.27, 1.56, 26.03], [8.1, 1.55, 26.03], [6.69, 4.01, 26.02], [3.71, 7.6, 25.06], [6.69, 2.38, 24.75], [5.1, 3.23, 23.83], [-2.26, 5.79, 23.81], [3.74, 5.95, 23.81], [5.23, 5.02, 22.73], [3.7, 7.59, 22.53], [3.78, 4.13, 21.71], [6.63, 4.16, 21.66], [5.22, 6.69, 21.64], [6.64, 2.36, 20.88], [0.71, 7.6, 33.11], [3.64, 5.83, 32.7], [0.75, 5.83, 32.7], [2.18, 3.32, 32.69], [3.69, 2.38, 31.71], [2.19, 4.99, 31.55], [2.29, 6.73, 30.49], [5.15, 1.58, 30.49], [-0.85, 6.66, 30.49], [0.7, 7.6, 29.54], [3.68, 2.37, 29.22], [6.58, 0.58, 28.26], [3.75, 0.58, 28.26], [0.7, 5.96, 28.26], [2.19, 4.98, 27.31], [0.71, 7.6, 26.98], [0.78, 4.17, 26.03], [3.61, 4.16, 26.03], [2.2, 6.62, 26.02], [3.69, 2.37, 25.09], [2.2, 4.99, 24.76], [0.6, 5.86, 23.81], [6.73, 0.56, 23.8], [3.72, 0.71, 23.84], [0.71, 7.57, 22.73], [3.69, 2.36, 22.6], [-0.73, 6.79, 21.64], [2.15, 6.74, 21.62], [5.16, 1.43, 21.69], [2.22, 4.88, 20.95], [0.68, 2.38, 33.11], [3.61, 0.61, 32.7], [0.72, 0.6, 32.7], [-2.31, 5.93, 32.69], [-0.81, 4.99, 31.71], [-2.3, 7.6, 31.55], [2.26, 1.5, 30.49], [0.66, 4.19, 30.49], [8.14, 1.44, 30.49], [0.67, 2.37, 29.54], [-0.81, 4.99, 29.22], [2.09, 3.19, 28.26], [-0.74, 3.19, 28.26], [0.67, 0.74, 28.26], [-2.3, 7.6, 27.31], [0.68, 2.38, 26.98], [5.3, 6.78, 26.03], [-0.89, 6.78, 26.03], [2.17, 1.4, 26.02], [-0.81, 4.98, 25.07], [-2.29, 7.6, 24.77], [0.56, 0.63, 23.82], [2.23, 3.17, 23.83], [-0.79, 3.33, 23.81], [0.68, 2.35, 22.74], [-0.82, 5.0, 22.54], [8.24, 1.56, 21.65], [2.12, 1.53, 21.72], [0.69, 4.05, 21.7], [-2.29, 7.64, 20.81]], "largest_force_eV_per_A": 0.071}, "notes_on_the_results": {"warnings": ["Alone, the slab of Ti₂O₃ has rearranged, moving an atom of Ti by 1.6 Å. Its bare levels are that slab's, and the work is measured against it."]}, "run_times": ["structure search with the learned potential PET-MAD and D3 (162 atoms): 200 s on 16 vCPUs (AMD EPYC).", "r²SCAN+rVV10 relaxation of a slab in our DFT code, 3 runs (72 to 162 atoms): 37 to 662 s each on 16 vCPUs (AMD EPYC).", "r²SCAN+rVV10 single point of a slab in our DFT code, 3 runs (72 to 162 atoms): 51 to 591 s each on 16 vCPUs (AMD EPYC, Intel Xeon)."]}